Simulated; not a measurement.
{"formula": "Y2Mn4Co3C3", "space_group": "C2/c", "property": "relaxed structure and formation energy", "method": {"name": "r²SCAN", "program": "dft", "known_error": "On magnetic metals in our tests, it missed measured formation enthalpies by 0.08 eV per atom and volumes by 2% on average. Its competing phases and elements may have used any of our builds. Put on one zero, their energies agreed within 0.13 meV per atom in nine of ten, but about one magnetic run in fifty ended in another state."}, "notes": ["A learned potential took the relaxation's first steps, and DFT finished it. No distortion of lower symmetry was looked for, except any that an order of spins or orbitals brings, so the crystal may be unstable against one.", "The hull is built from a list of measured and predicted phases of these elements, in the same method. Most of those were relaxed by a learned potential and then loosely by DFT, which in a few left the potential's cell as it was.", "In our tests the cohesive energies of 22 transition metals missed by 0.4 eV per atom on average, and a compound carries its elements' errors in proportion.", "The states at the Fermi level are averaged over about 0.1 eV.", "A label such as Mn1 counts that element's sites, in the structure's order.", "Our list of phases has no other structure of this formula, so none was compared.", "r²SCAN puts the magnetic metals Cr, Fe and Co too low in energy beside many of their compounds, so one that has been made can seem unstable, most of all where that element is among its competing phases. In our tests, the formation energies of CoSb, Co₂P, Zr₂Co, HfCo₂, FeGe, FeSi and Cr₃Si lay about 0.1 to 0.2 eV per atom above measured ones, but those of Pt's alloys with Cr or Fe (CrPt₃, FePt, FePt₃ and Fe₃Pt) lay about as far below.", "r²SCAN can give a metal moments that are too large, or that the real one lacks, and can choose the wrong order."], "values": {"formation_energy_eV_per_atom": -0.133, "energy_above_hull_meV_per_atom": 190, "cohesive_energy_eV_per_atom": 4.98, "band_gap_eV": 0.0, "states_at_fermi_level_per_eV_per_atom": 0.39, "unenhanced_sommerfeld_coefficient_mJ_per_K2_per_mol_of_atoms": 0.91, "density_g_per_cm3": 6.78, "volume_Å3_per_atom": 12.46, "magnetic_order": "antiferromagnetic", "kind_of_order_is_decided_in_this_method": true, "net_moment_μB_per_formula_unit": 0.0, "dimensions_of_bonding": 3, "is_polar": false, "nearest_neighbours_Å": {"Mn–C": 1.94, "Y–C": 2.37, "Co–Co": 2.58}, "neighbours": {"Y": "3 C (1 at 2.37 and 2 at 2.44 Å), 8 Mn at 2.97 to 3.10 Å, 6 Co at 3.01 to 3.08 Å and 2 Y at 3.25 and 3.61 Å", "Mn1 and Mn2": "3 C at 1.94 to 1.98 Å, 3 Co at 2.65 to 2.72 Å, 5 Mn at 2.68 to 3.04 Å and 4 Y at 2.97 to 3.10 Å", "Co1 and Co2": "4 Co at 2.58 to 2.59 Å, 4 Mn at 2.65 to 2.72 Å and 4 Y at 3.01 to 3.08 Å", "C1 and C2": "4 Mn at 1.94 to 1.98 Å and 2 Y at 2.37 to 2.44 Å [CMn₄Y₂ octahedron, angles 84 to 102°]"}, "lowest_mixture_of_other_formulas": [{"formula": "Mn2Co", "space_group": "I4/mmm", "share_of_atoms": 0.457, "formation_energy_eV_per_atom": -0.227, "structure_is_from": "our own calculations"}, {"formula": "YCoC2", "space_group": "Cc", "share_of_atoms": 0.264, "formation_energy_eV_per_atom": -0.387, "structure_is_by_analogy": true}, {"formula": "Y12Mn5C15", "space_group": "P-62m", "share_of_atoms": 0.184, "formation_energy_eV_per_atom": -0.444, "structure_is_from": "the Materials Project"}, {"formula": "YCoC", "space_group": "P4_2/mmc", "share_of_atoms": 0.095, "formation_energy_eV_per_atom": -0.37, "structure_is_from": "the Materials Project"}], "energy_above_that_mixture_meV_per_atom": 190}, "structure": {"cell": {"a": 8.951, "b": 5.184, "c": 13.199, "beta": 102.51}, "sites": [["Y", "8f", 0.0412, 0.0809, 0.876], ["Mn", "8f", 0.1084, 0.4051, 0.0777], ["Mn", "8f", 0.2309, 0.4224, 0.4223], ["Co", "4e", 0, 0.4217, 0.25], ["Co", "8f", 0.2525, 0.3346, 0.7486], ["C", "4c", 0.25, 0.25, 0], ["C", "8f", 0.0916, 0.274, 0.5001]], "relaxed_in": "r²SCAN", "before_relaxation": {"source": "a calculated one from the Open Quantum Materials Database", "space_group": "C2/c", "cell": {"a": 8.924, "b": 5.155, "c": 13.095, "beta": 103.47}, "sites": [["Y", "8f", 0.0363, 0.0807, 0.8725], ["Mn", "8f", 0.1087, 0.4017, 0.0756], ["Mn", "8f", 0.2316, 0.4224, 0.4242], ["Co", "4e", 0, 0.4152, 0.25], ["Co", "8f", 0.2487, 0.3341, 0.7498], ["C", "4c", 0.25, 0.25, 0], ["C", "8f", 0.0913, 0.2744, 0.5]]}}, "notes_on_the_results": {"notes": ["Through its 3 C, Y shares edges with 1 Y and 2 Mn, and corners with 1 Y (Y–C–Y 180°) and 8 Mn. Through its 3 C, each Mn shares edges with 1 Y and 2 Mn, and corners with 4 Y and 5 Mn (Mn–C–Mn 94 to 180°). That count leaves out Co.", "The formation energy is relative to hcp Y (ferromagnetic in r²SCAN, unlike the real metal; the moments lower that metal by about 40 meV per Y atom), antiferromagnetic δ-Mn (lower in r²SCAN than its usual form), ferromagnetic fcc Co (lower in r²SCAN than its usual form) and graphite."]}, "run_times": {"relaxation_and_ground_state": ["The learned potential PET-OMat, first guess at the structure, which DFT may not use (24 atoms): 8 s on 4 vCPUs (Intel Xeon).", "r²SCAN single point (24 atoms, 36 k-points, spin-polarised): 33 s on 4 vCPUs (AMD EPYC).", "r²SCAN single point, 86 runs: from 14 s to 6.2 min (both of those: 24 atoms, 160 k-points, spin-polarised, light settings) on 16 vCPUs, summing to 98 min.", "r²SCAN relaxation, 3 runs (24 atoms, spin-polarised): from 69 s (147 k-points, 7 steps) to 3.5 min (147 k-points, 8 steps) on 16 vCPUs, summing to 6.0 min.", "r²SCAN single point with band energies (24 atoms, 297 k-points, bands at 203 k-points, spin-polarised): 3.1 min on 16 vCPUs (Intel Xeon).", "Together these used 29 vCPU-hours."]}}